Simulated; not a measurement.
{"formula": "ScNbO4", "space_group": "P2/c", "property": "vacancy", "of": {"defect": "O vacancy", "site": ["O", "4g", 0.2815, 0.3938, 0.0622], "charge": 0}, "method": {"name": "r²SCAN supercell, relaxed in a fixed cell", "program": "dft", "known_error": "In 25 pure metals the vacancy's energy was 0.3 eV from the measured one on average and up to 1.1 eV off, and O's in twelve oxides 0.8 eV and up to 1.9; no alloy or metallic compound was checked, and of magnetic compounds only two oxides, whose O vacancies were 0.3 and 0.9 eV too high."}, "notes": ["It is in a supercell of 96 atoms that repeats every 11.2 Å.", "In the compound the chemical potential of O is at most its element's, and wherever it is lower, the vacancy costs less by as much.", "Only the neutral defect was calculated, though in a crystal with a gap a charged one may cost less.", "An element's sites are numbered in the order in which the structure lists them.", "The remaining notes are on the crystal's structure and ground state.", "In a wide-gap oxide of Ti, V, Nb, Ta, Mo or W, the gap in r²SCAN is typically 0 to 15% below the measured edge of absorption, by our tests."], "structure": {"cell": {"a": 4.822, "b": 5.688, "c": 5.092, "beta": 91.07}, "sites": [["Sc", "2e", 0, 0.1824, 0.25], ["Nb", "2f", 0.5, 0.6839, 0.25], ["O", "4g", 0.2361, 0.1144, 0.5927], ["O", "4g", 0.2815, 0.3938, 0.0622]], "relaxed_in": "r²SCAN", "starting_structure": "a calculated one from the Materials Project"}, "values": {"formation_energy_with_its_atom_put_in_its_element_eV": 6.16, "the_same_with_no_atom_moved_eV": 6.29, "element_as": "O₂ molecules", "change_of_net_moment_muB": 0.0}, "ground_state": {"method": "r²SCAN", "program": "dft", "energy_above_hull_meV_per_atom": 0, "magnetic_order": "none"}, "notes_on_the_results": {"notes": ["Of the sites that DFT relaxed, the cheapest is O2.", "Relaxing moves the nearest atoms: 2 Nb by under 0.01 Å on average; 1 Sc by 0.05 Å outwards.", "The crystal's gap in r²SCAN is 3.99 eV, and the vacancy leaves 2.0 electrons in it, about 2.8 eV above the valence band.", "A learned potential (PET-OMat) gave DFT its first guesses, and found no other low minimum by pushing the atoms around this vacancy. Also relaxed: O1, 0.67 eV higher (its largest move is O's 0.09 Å and its highest filled level lies about 3.1 eV above the valence band)."]}, "run_times": {"this_property": ["The learned potential PET-OMat, relaxations of a supercell with a vacancy (95 atoms, 2 defect positions): 74 s on 16 vCPUs (Intel Xeon).", "r²SCAN relaxation in a fixed cell, 3 runs (9 k-points): from 3.1 min (96 atoms, 4 steps) to 8.5 min (95 atoms, 9 steps) on 16 vCPUs (AMD EPYC), summing to 20 min.", "r²SCAN single point, 7 runs (95 atoms): from 38 s (9 k-points) to 7.0 min (9 k-points, spin-polarised) on 16 vCPUs, summing to 29 min.", "r²SCAN single point, 2 runs (12 atoms): 5 s (72 k-points) and 8 s (128 k-points) on 4 vCPUs (AMD EPYC).", "Together these used 13 vCPU-hours.", "Its runs, timed or not, include those on the perfect crystal, but not any shared ones behind its element's energy."]}}